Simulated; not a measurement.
{"formula": "AgIn2", "space_group": "I4/mcm", "property": "lattice thermal conductivity", "of": {"temperature_K": 600}, "method": {"name": "the phonons' Boltzmann equation with three-phonon, four-phonon and isotope scattering but none by electrons, and wave-like tunnelling between branches, on forces from r²SCAN", "program": "The DFT code, phono3py 4.13 and FourPhonon 1.3, with our own scripts for the force constants", "known_error": "In our tests near 300 K, some in PBEsol, crystals that were too anharmonic for this method or had imaginary modes came out at 0.3 to 4 times the measured value."}, "notes": ["In r²SCAN the crystal has no gap, or one of under 0.1 eV. Heat that electrons carry, which is most of a good metal's, is left out, and so is their scattering of phonons. In our test, InAs, InSb and black phosphorus, whose calculated gaps are under 0.1 eV, came within 13% of their measured conductivities. Cu, TiC and θ-TaN came within 15% of the lattice's part in published calculations that have that scattering, but W was 4 times as high. Al was about 2 to 3.5 times as high as published even without it. TiN, HfN, TaC and NbC, which were checked for their high values, were 4 to 9 times as high as published lattice parts.", "The supercells' electrons are smeared by 0.2 eV, which weakens any anomaly that comes from the Fermi surface.", "Wavevectors q are in the reciprocal axes of the conventional cell.", "The remaining notes are on the crystal's structure and ground state.", "A real form can lie above another if it is made at high pressure or temperature. DFT can also misrank two forms, as r²SCAN puts rutile above anatase, and hcp Co above bcc."], "caution": "Some of these results are doubtful; see the notes after them.", "structure": {"cell": {"a": 6.895, "c": 5.658}, "sites": [["Ag", "4a", 0, 0, 0.25], ["In", "8h", 0.1548, 0.6548, 0]], "relaxed_in": "r²SCAN", "starting_structure": "a measured one from the Crystallography Open Database"}, "values": {"conductivity_W_per_m_K": null}, "ground_state": {"method": "r²SCAN", "program": "dft", "energy_above_hull_meV_per_atom": 19, "magnetic_order": "none"}, "notes_on_the_results": {"notes": ["The conductivity isn't settled, since in displacements as large as thermal motion's at 600 K the cubic forces are 45.4% of the harmonic ones, and we trust force constants of the lattice at rest only up to 30%. The fitted force constants give no imaginary phonon.", "Its phonons' widths are on average 24.9% of their frequencies, counting none as over 100%, where we trust this perturbation theory only up to 8%. The solution itself came to 0.40 W/(m K), as a mean over directions. That and the figures below may be far off, and count as no values. In our tests, crystals that were too anharmonic mostly came out at 0.4 to 0.9 times their measured conductivities, but CuI at 4 times. The force constants were fitted to the forces in 108 randomly displaced supercells, without the long-range forces of Born charges, which need a gap.", "By direction, the solution came to 0.39 W/(m K) in the plane of a and b, and 0.43 along c.", "The heat capacity is 1.84 MJ/(m³ K). In displacements as large as classical thermal motion's, the cubic forces are 45% of the harmonic ones. The strongest bonds set that figure, which says little of a loosely held atom. Over all the modes, most of which carry little heat, the phonons' widths are on average 24.9% of their frequencies. Four-phonon collisions make 39% of the scattering of those that carry the heat.", "Half of the heat is carried by phonons below 24 cm⁻¹, and nine tenths below 95, in a spectrum that reaches 170. Half is carried by free paths of over 5.8 nm, in modes that hold 0.49% of the heat capacity. Half is carried by phonons that are faster than 1.4 km/s, and half by those that live longer than 3.7 ps. These medians follow whichever modes still carry the heat, so more scattering can raise them.", "By frequency, in steps of 20 cm⁻¹ from zero, the shares of the heat are 40, 30, 9, 8, 4, 4 and 2%, with 3% above 140. By branch, counted from the lowest at each wavevector, the first 6 carry 17, 27, 28, 1, 2 and 2%, and the other 12 together 22%.", "These are the 8 modes with the largest shares of the heat on this mesh of 2,106 wavevectors, each with its number of equivalent wavevectors, its frequency, speed and lifetime, and their joint share: branch 3 at q = (1/9, 0, 0), ×4, 19 cm⁻¹, 3.4 km/s, 16 ps, 8.3%; branch 3 at q = (1/9, 0, 1/13), ×8, 24 cm⁻¹, 3.2 km/s, 6.6 ps, 5.0%; branch 2 at q = (1/9, 0, 1/13), ×8, 12 cm⁻¹, 1.6 km/s, 24 ps, 4.6%; branch 3 at q = (0, 0, 1/13), ×2, 16 cm⁻¹, 3.5 km/s, 19 ps, 4.4%; branch 2 at q = (1/9, 1/9, 0), ×4, 11 cm⁻¹, 1.4 km/s, 30 ps, 2.5%; branch 3 at q = (1/9, 1/9, 0), ×4, 26 cm⁻¹, 3.2 km/s, 5.2 ps, 2.1%; branch 3 at q = (1/9, 1/9, 1/13), ×8, 29 cm⁻¹, 3.1 km/s, 3.1 ps, 2.0%; branch 1 at q = (1/9, 0, 1/13), ×8, 10 cm⁻¹, 1.4 km/s, 13 ps, 1.9%. The modes nearest Γ also stand for the longer waves that the mesh misses, so their shares, and those of the lowest frequencies, depend on the mesh. The four-phonon rates are sampled at random, so the lifetime and share of a mode that is scattered mostly that way can be far off.", "It would be 47% higher without four-phonon scattering, the same with one isotope of each element, and the same by relaxation times, which treat every collision as resisting the flow. Tunnelling between modes gives 39% of it, or 0.15 W/(m K), which is left out of the shares of the heat above. Tunnelling isn't calculated again for any figure in grains, with one isotope or without four-phonon scattering. Our own correction for the longest sound waves, which phono3py's mesh samples poorly, gives 9% of the conductivity. In grains of 100 nm, whose walls scatter every phonon, it is 0.37 W/(m K), or 92% as much.", "At 600 K its phonons are strongly damped. Heat then also shifts their frequencies, which is left out, and can change the value by a third or more.", "A separate calculation of its harmonic spectrum, by frozen waves, found no imaginary mode at its own wavevectors.", "The remaining notes are on the crystal's structure and ground state.", "The crystal lies 19 meV per atom above another structure of this formula, one built by analogy with a form of AuIn₂, in space group Fm-3m."]}, "run_times": {"this_property": ["Drawing of randomly displaced supercells: 1 s on 4 vCPUs (AMD EPYC).", "r²SCAN single point, 112 runs: from 8 s (18 atoms, 45 k-points) to 41 s (30 atoms, 72 k-points) on 16 vCPUs (AMD EPYC), summing to 49 min.", "phono3py and FourPhonon, phonon Boltzmann transport with three-phonon scattering and randomly sampled four-phonon processes, after a fit of force constants to given forces (6 atoms, 2,106 three-phonon q-points): 2.5 min on 16 vCPUs (Intel Xeon).", "Together these used 14 vCPU-hours."]}}